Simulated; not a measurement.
{"formula": "K3GaBi2", "space_group": "Ibam", "property": "electric field gradients and quadrupole couplings", "method": {"name": "r²SCAN+rVV10", "program": "dft", "known_error": "In our tests on 74 crystals, 83 quadrupole couplings of various elements lay typically 10% from the measured ones, and within 25% four times in five, though small ones can be far off."}, "notes": ["The gradients are for atoms at rest. Vzz is the tensor's principal value of largest size. A coupling is the size of eQVzz/h, for the isotope's tabulated quadrupole moment Q (Stone, IAEA, INDC(NDS)-0833, 2021, and for Bi arXiv:2503.19488). A site's number counts its element's sites in the structure's order. The gradients are calculated with harder PAW data than usual, which can change the gradients at elements other than Bi by about a tenth.", "Spin–orbit coupling is left out, which can move the gradients at and beside Bi. In our tests it moved some heavy elements' by next to nothing, and Bi's in Bi₂Se₃ by over half.", "The remaining notes are on the crystal's structure and ground state.", "The ground state's two gaps alone don't show whether spin–orbit coupling has inverted the bands.", "Without spin–orbit coupling, the gap in r²SCAN+rVV10 of a compound of Pb, Bi or Po can be far wider than the real one, as it is in PbTe and Bi₂Te₃.", "With spin–orbit coupling a gap in r²SCAN+rVV10 is usually too narrow, unless the bands are inverted, so it needn't be nearer the real one than the gap without."], "caution": "Some of these results are doubtful; see the notes after them.", "values": {"sites": {"K1": {"Vzz_1e21_V_per_m2": -2.32, "asymmetry": 0.83, "isotope": "39K", "quadrupole_coupling_size_MHz": 3.38, "highest_NQR_line_MHz": 1.87}, "K2": {"Vzz_1e21_V_per_m2": -2.04, "asymmetry": 0.22, "isotope": "39K", "quadrupole_coupling_size_MHz": 2.98, "highest_NQR_line_MHz": 1.5}, "Ga": {"Vzz_1e21_V_per_m2": 0.72, "asymmetry": 0.49, "isotope": "69Ga", "quadrupole_coupling_size_MHz": 2.96, "highest_NQR_line_MHz": 1.54}, "Bi": {"Vzz_1e21_V_per_m2": -55.2, "asymmetry": 0.42, "Vzz_axis": "at 89° to its shortest bond (to Ga)", "isotope": "209Bi", "quadrupole_coupling_size_MHz": 563, "highest_NQR_line_MHz": 92.4}}}, "structure": {"cell": {"a": 8.753, "b": 14.612, "c": 7.405}, "sites": [["K", "4a", 0, 0, 0.25], ["K", "8j", 0.1847, 0.3269, 0], ["Ga", "4b", 0.5, 0, 0.25], ["Bi", "8j", 0.1888, 0.5929, 0]], "relaxed_in": "r²SCAN+rVV10", "starting_structure": "a calculated one from the Open Quantum Materials Database"}, "ground_state": {"method": "r²SCAN+rVV10", "program": "dft", "energy_above_hull_meV_per_atom": 21, "magnetic_order": "none"}, "notes_on_the_results": {"notes": ["By Löwdin's projections, Bi's p orbital along the axis of Vzz holds 1.64 electrons, and the two across it 1.23 each on average. These counts move charge from anions to cations, so they compare only between sites with like neighbours, and to about 0.03 electron. In our tests such counts followed large changes of a gradient, but not always those of about 10%.", "Where the asymmetry is near 1, Vzz's sign and axis say little."]}, "run_times": {"this_property": ["r²SCAN+rVV10 single point with electric field gradients (12 atoms, 75 k-points, 800 eV cutoff): 69 s on 16 vCPUs (Intel Xeon).", "r²SCAN+rVV10 single point (12 atoms, 75 k-points): 28 s on 4 vCPUs (AMD EPYC).", "Together these used 20 vCPU-minutes."]}}